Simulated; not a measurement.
{"material": "amorphous Sn₇₁Mg₂₉ oxide", "nominal_atomic_percent": {"Mg": 10.7, "O": 63.1, "Sn": 26.2}, "how_its_cells_were_made": "The learned potential PET-MAD-S 1.6 cooled 6 melts of about 99 atoms (starting temperature 3300 to 3800 K) at 73 to 240 K/ps, with its pressure corrected to DFT's, to 45% of their starting temperature, and then to 300 K in a few ps. VASP, in r²SCAN+rVV10 without spin, then relaxed each glass's atoms and volume at 0 K. Springs kept the hot anions from pairing. So fast a quench leaves more disorder than a real glass has, and the composition may really crystallise or unmix.", "cell": "Number 6 of 6. One cell's values scatter about the glass's.", "atoms_in_the_cell": {"Mg": 11, "O": 63, "Sn": 26}, "structure": {"method": "A learned potential's quench, last relaxed in r²SCAN+rVV10 by our DFT code.", "cubic_cell_side_angstrom": 10.719, "positions_angstrom": {"Mg": [[4.98, 5.03, 2.91], [4.94, 9.99, 0.14], [5.6, 10.13, 7.67], [10.67, 5.15, 5.87], [1.71, 0.14, 0.75], [4.96, 8.21, 4.8], [7.77, 3.33, 3.57], [6.21, 2.59, 8.17], [0.33, 2.89, 0.9], [0.57, 1.88, 6.47], [10.63, 8.55, 2.32]], "O": [[4.56, 1.1, 7.92], [1.62, 7.35, 2.26], [8.48, 9.69, 5.61], [7.18, 9.25, 8.26], [8.97, 6.6, 6.3], [3.58, 7.06, 5.83], [10.38, 9.39, 7.24], [8.55, 4.58, 2.01], [2.08, 2.64, 5.43], [5.27, 1.7, 4.78], [4.35, 9.6, 9.08], [0.89, 6.93, 6.08], [5.27, 3.65, 9.78], [0.74, 8.75, 4.34], [6.13, 10.49, 3.15], [1.28, 5.23, 4.11], [8.15, 7.57, 1.0], [0.35, 8.1, 0.23], [3.91, 4.41, 4.52], [7.08, 10.16, 0.47], [2.82, 4.47, 10.16], [8.25, 1.5, 4.22], [3.25, 9.83, 1.1], [6.54, 4.77, 4.0], [10.68, 3.84, 7.25], [9.39, 1.64, 1.4], [4.28, 6.28, 8.19], [7.07, 0.95, 7.01], [0.23, 0.71, 4.86], [2.08, 2.0, 0.56], [3.25, 9.0, 3.88], [2.49, 4.87, 7.01], [1.99, 8.6, 8.21], [0.48, 3.04, 2.91], [0.74, 10.5, 2.41], [0.08, 3.18, 9.76], [5.74, 5.42, 1.07], [6.75, 7.72, 3.92], [3.01, 1.27, 3.34], [1.12, 6.04, 9.02], [2.68, 0.1, 6.21], [0.45, 4.99, 1.17], [3.38, 6.91, 0.21], [4.99, 1.21, 0.67], [6.68, 2.42, 2.16], [7.68, 2.04, 9.55], [5.51, 8.38, 1.28], [9.14, 7.42, 8.89], [2.17, 2.06, 7.94], [9.22, 4.47, 4.6], [6.62, 6.63, 9.58], [9.29, 10.04, 9.62], [8.62, 4.89, 9.73], [8.96, 9.65, 2.69], [5.53, 9.7, 5.81], [6.41, 6.19, 6.39], [7.73, 4.02, 7.51], [9.57, 6.95, 3.67], [9.75, 1.44, 7.62], [1.27, 10.59, 9.58], [4.01, 6.72, 3.26], [4.96, 3.45, 6.94], [3.94, 3.4, 2.17]], "Sn": [[2.16, 7.09, 4.29], [7.89, 8.6, 9.96], [4.56, 5.22, 6.27], [7.53, 1.41, 0.67], [2.82, 10.63, 8.31], [1.43, 6.4, 0.27], [9.81, 0.74, 3.2], [9.98, 8.28, 5.61], [4.96, 1.45, 2.77], [7.75, 6.12, 4.69], [0.19, 8.91, 9.13], [2.36, 3.37, 3.64], [4.74, 5.65, 10.0], [3.61, 8.12, 1.89], [3.81, 2.81, 0.18], [10.28, 5.04, 2.97], [7.66, 5.61, 0.57], [1.93, 10.5, 4.25], [8.66, 10.53, 7.58], [7.86, 6.0, 8.01], [2.38, 6.82, 7.57], [3.76, 1.98, 6.29], [1.55, 3.9, 8.57], [6.83, 0.29, 5.09], [9.2, 3.13, 8.59], [7.14, 8.89, 2.33]]}}, "density": {"method": "The volume that VASP's r²SCAN+rVV10 gave after the learned potential's quench.", "known_error": "It was 4% from the measured density (root mean square) in 45 oxide glasses and dense films.", "g_per_cm3": 5.88}, "thermal_conductivity": {"method": "Calculated by the harmonic theory of Allen and Feldman, in r²SCAN+rVV10 without spin, by our plane-wave PAW DFT code. That relaxed the cell's atoms again at its volume, to 0.003 eV/Å, and found its force constants by perturbation theory, at 500 eV and Γ. They were interpolated to 4×4×4 wavevectors, with the long-ranged forces of the Born charges. A mode's diffusivity sums its couplings to the others by the heat flux, and we gave that sum's delta function a Gaussian's standard deviation of 1.2 meV, which is four spacings of the lower half of the modes. The modes have Bose–Einstein statistics, and the structure is frozen at every temperature. Anharmonicity, the long free paths of sound waves, any electrons' heat and a film's interfaces are left out.", "known_error": "It usually reads low, and it failed its check on films. For about 55 bulk oxide glasses at room temperature, it gave a median 0.8 of the measured value, and 0.65 to 1.1 for eight in ten. About a quarter of those were measured as diffusivities, which we multiplied by our own heat capacities. For 19 oxide and nitride films the median was 0.8 too, but that range was 0.5 to 1.6, and it predicted the changes between one laboratory's films no better than assuming none. In–Zn and In–Ga–Zn oxides read 0.45 to 0.75, and no oxide of Hf or Zr could be checked. Other temperatures are nearly unchecked, and the cold values can be much lower still, as Si₃N₄'s was at 100 K.", "at_300_k_w_per_m_k": 0.839, "along_x_y_and_z_at_300_k_w_per_m_k": [0.874, 0.802, 0.842], "by_temperature_w_per_m_k": {"100 K": 0.421, "150 K": 0.585, "200 K": 0.701, "250 K": 0.782, "300 K": 0.839, "400 K": 0.908, "500 K": 0.946, "600 K": 0.968}}, "dielectric_response": {"method": "Perturbation theory in r²SCAN+rVV10 by our DFT code, on a shifted 2×2×2 mesh, with the ions' part from the harmonic modes at Γ. One soft mode can dominate that part in a cell.", "known_error": "These weren't themselves checked against measurements. In 356 oxide cells both constants were a median 2% above those of a method in VASP, whose static constant erred by about 25% against measured oxides. That one was 1.6 to 1.8 times too high for five of nine films with much La or Zr, and only 0.4 to 0.6 of the four highest measured constants, those of Nb₂O₅, SrTa₂O₆, LaLuO₃ and a bismuth borate.", "electronic_dielectric_constant": 3.99, "static_dielectric_constant": 13.3, "mean_born_charges_e": {"Mg": 2.12, "O": -2.02, "Sn": 4.0}}, "notes_on_the_results": {"remarks": ["1 of the 6 melts showed Bragg peaks at first, and ended amorphous only when cooled again, faster."]}, "run_times": ["r²SCAN+rVV10 relaxation, perturbation theory with a field and Allen–Feldman sums in our DFT code (100 atoms): 604 s on 16 vCPUs (AMD EPYC)."]}